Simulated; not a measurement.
{"formula": "Tl3TiCl6", "space_group": "P2_1/c", "property": "magnetic ground state among collinear orders", "method": {"name": "r²SCAN+U+rVV10 (U = 1.4 eV on Ti)", "program": "dft", "known_error": "On oxides and halides with a U in our tests, it told rightly whether a magnet has a net moment or is an antiferromagnet in 158 of 184, missed measured ordered moments by 0.3 μB on average, and gave an order to 10 of 11 that really have none. Its competing phases and elements may have used any of our builds. Put on one zero, their energies agreed within 0.13 meV per atom in nine of ten, but about one magnetic run in fifty ended in another state."}, "notes": ["The moments are spins alone, and a site's is that within a sphere whose radius is about 0.4 of its atom's shortest bond.", "The values with spin–orbit coupling rest on a further run, with no atom moved and the spins started along c. All the others leave it out.", "In our tests on five chlorides and bromides, the gap in r²SCAN with a U was up to 1.5 eV too narrow.", "A U can give moments to a compound with one d electron that really has none, as it does the metal SrVO₃, and VO₂, whose ions really pair."], "caution": "Some of these results are doubtful; see the notes after them.", "values": {"magnetic_order": "ferromagnetic", "kind_of_order_is_decided_in_this_method": false, "net_moment_μB_per_formula_unit": 1.0, "magnetisation_T": 0.041, "site_moments_μB": {"Ti": 0.83}, "with_spin_orbit": {"sizes_of_spin_moments_μB": {"Ti": 0.83}, "net_spin_moment_μB_per_formula_unit": 1.0}, "without_it_on_the_same_k_points": {"sizes_of_spin_moments_μB": {"Ti": 0.83}, "net_spin_moment_μB_per_formula_unit": 1.0}, "list_of_orders": [{"order": "parallel spins", "energy_meV_per_magnetic_atom": 0}, {"order": "spins opposed in all of the Ti–Ti pairs at 6.85 Å and none at 7.15 Å", "energy_meV_per_magnetic_atom": 0.1}, {"order": "spins opposed in none of the Ti–Ti pairs at 6.85 Å and half at 7.15 Å", "energy_meV_per_magnetic_atom": 0.2}, {"order": "spins opposed in all of the Ti–Ti pairs at 6.85 Å and half at 7.15 Å", "energy_meV_per_magnetic_atom": 0.2}]}, "structure": {"cell": {"a": 6.846, "b": 8.075, "c": 11.793, "beta": 119.5}, "sites": [["Tl", "2a", 0, 0, 0], ["Tl", "4e", 0.1991, 0.0863, 0.7465], ["Ti", "2d", 0.5, 0, 0.5], ["Cl", "4e", 0.1613, 0.1493, 0.4654], ["Cl", "4e", 0.2987, 0.7411, 0.4359], ["Cl", "4e", 0.4044, 0.0567, 0.2739]], "relaxed_in": "r²SCAN+U+rVV10 (U = 1.4 eV on Ti)", "starting_structure": "a calculated one from the Alexandria database"}, "ground_state": {"method": "r²SCAN+U+rVV10", "program": "dft", "energy_above_hull_meV_per_atom": 9}, "notes_on_the_results": {"notes": ["By their coarse meshes of k-points, the list's energies can be several meV off.", "The lowest orders that were compared lie within 1 meV per magnetic atom of each other, so in this method the crystal would order only below about 10 K, if at all, unless other pairs of spins couple more strongly.", "The magnetic order is undecided, since the lowest states are too close to rank with confidence. One of them has opposed spins and no net moment, and the values are for another.", "This is the lowest state found from 12 collinear starts. The list's distances and energies, per Ti, are from rougher runs with fewer k-points, on the structure relaxed from parallel spins. With the full k-points, and relaxed only where that promised a gain, the best other state lies 0.1 meV per Ti higher. The gap depends on the order: in r²SCAN+U+rVV10 and on the same k-points, another state, with opposed spins and no net moment, has a gap that is 0.08 eV wider. The list leaves out further states, from +0.3 up.", "The electrons with a U may settle in several states, and this is the lowest that a search found in this cell."]}}